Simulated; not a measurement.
{"property": "capture of carriers at a defect's level", "host": "bixbyite Y₂O₃", "formula": "Y2O3", "space_group": "Ia-3", "defect": "Sn on a site of Y", "symbol": "Sn_Y", "level": "(-2/-3)", "lies_on": "site 2 of Y's 2 kinds (6 O at a mean 2.28 Å in the crystal)", "series": ["Capture at the levels of Sn_Y in bixbyite Y₂O₃", "Capture at the (-2/-3) level of Sn_Y in bixbyite Y₂O₃, alone and with a neighbouring defect", "Capture at the (-2/-3) level of defects on a site of Y in bixbyite Y₂O₃", "Capture at the (-2/-3) level of Sn on a cation's site, in several hosts"], "method": "Every value is calculated by DFT, and not measured, in our plane-wave PAW DFT code. Each is under its method's name: the screened hybrid HSE06; DD-r²SCAN, which is r²SCAN with a share of 1/ε∞ = 0.267 of unscreened exact exchange; the middle-range hybrid HISS; or plain r²SCAN, whose gap is too narrow. The cell has 160 sites, on r²SCAN's lattice, with one mean-value k-point and smooth cutoffs centred on 510 eV (HSE06 and HISS) and 540 eV (DD-r²SCAN and r²SCAN). Each charge's start came from a search of many sites, shapes and spins in r²SCAN and HSE06. HSE06 relaxed those starts. To find two states that a downhill path joins, one charge's structure is then given the other charge and relaxed. Each method relaxed both states at those spins, and followed each along the line through the minima, with closed shells kept unpolarised. Lower electronic states were searched for at both minima's structures, and not at the other points. The points take a looser SCF tolerance than the default, which moved a test's energy by under 0.2 meV. Where the carrier leaves its orbital on the defect, the difference of the two curves is extended as a straight line. Levels have Kumagai and Oba's correction (Phys. Rev. B 89, 195205), and count from that method's own band edges. The ions beyond the cell are added, as a second vibration that a point charge displaces, to the relaxation energies, Huang–Rhys factors, light, barriers and cross-sections. Cross-sections follow Alkauskas, Yan and Van de Walle (Phys. Rev. B 90, 075202), on each method's anharmonic curves. All take HSE06's electron–phonon coupling with the bands within 26 meV of the edge, uncorrected for the cell's charge, and a point charge's Sommerfeld factor at HSE06's harmonic mean mass. That analysis is by our own code. There is no spin–orbit coupling, dispersion term, vibrational entropy or narrowing of the gap by vibrations.", "lab_check": {"result": "This kind missed most of the marks that were set before it was compared with measurements. Only its levels passed. The figures are HSE06's, mostly for Si, Ge and GaN, and no gate oxide or silicon nitride was checked.", "levels": "Passed in HSE06 and DD-r²SCAN, and missed in the other two. 55 of 57 were found, and missed by 0.13 eV on average (10% of the gap), and by up to 0.67. DD-r²SCAN's missed by 0.13, HISS's by 0.18 and r²SCAN's by 0.28. Differences within a host missed by 0.14 eV, which is 90% of their mean size, though those over 0.2 eV had the right sign in 93% of pairs. The only three in oxides (Ga₂O₃ and ZnO) were all about 0.4 eV too shallow (34 to 71% of their depth). HSE06's gaps of GaN and AlN are 8% too narrow, and the other hybrids' 5 to 16% too wide. Oxides' gaps may be further off.", "relaxation_energies": "Missed. 20 were too large by 0.17 eV on average (53% of the measured mean), as an offset and not a factor, and the other hybrids' were larger still. In GaN about 0.07 eV of that comes from how the measured ones are defined. Changes within a host were good to 28%, and those over 0.1 eV had the right sign in 96% of pairs. Ten phonon energies were 37% too low, largely as they leave out the ions beyond the cell.", "light": "Missed. All 16 energies were too low, by 0.45 eV on average (17%; DD-r²SCAN's missed by 12% and HISS's by 11%) and by up to 1.3 in ZnO, though changes over 0.2 eV within a host all had the right sign. Ten widths in GaN were within 11% on average, but their order was unreliable.", "cross_sections": "Missed badly. 30 of 44 got a value. The 16 that release under three times their relaxation energy were off by a median factor of 10, and by up to 10⁵. The other 14 were off by a median factor of about 6,000, and by up to 10¹⁰ or more, nearly all too low, as were all 7 at attractive centres.", "barriers": "Missed. The cross-sections' own had a value for only 11, which missed by 0.02 eV on average, or as much as their size. Of the 16 classical barriers on the curves, 8 were under 0.1 eV, and the rest were 0.12 to 2.3 eV. So a high barrier or a small cross-section here doesn't show that the real capture is slow."}, "known_error": "A random sample, of 69 levels of 25 defects, was repeated in HSE06 in a cell about twice as large, at one k-point. In gaps over 2 eV the levels moved by 0.3% of the gap on average, the relaxation energies by 1.5% of their mean and the barriers by 5% of theirs. In narrower gaps those were 1.3%, 7% and 27%, the last mostly in a few cases. Cross-sections typically moved under twofold, but at worst by over 10⁵ (in Ge). By the later, fuller set of those repeats, about one in nine distances between the minima, and one in seven Huang–Rhys factors, moved by 10% or more. Searching 26 crossings in all coordinates changed their barriers by about 20% of their mean, and lowered 5 by over 0.1 eV. In a small cell, VASP's HSE06 repeated 172 sums of the two relaxation energies to 0.3% of their mean in the wider gaps, and to 0.5% in the narrower. In one more it ended in another electronic state, and was 55% higher. A barrier that rests on an extended curve is rough. Searching 47 defects again, with three times the random moves, found a state that was over 0.1 eV lower at 5 of their 154 stable charges (3%), all in oxides.", "definitions": "Q is the mass-weighted distance along the straight line from the higher charge's minimum (x = 0) to the lower's (x = 1). A charge's relaxation energy is its energy at the other's structure above its own minimum. Its phonon energy is from the cell's curvature along Q about that minimum, and its Huang–Rhys factor counts the phonons in its relaxation. A barrier on the curves is the least classical energy at which the two states meet, with the carrier at its band's edge. Tunnelling or a crossing off the line can make a real activation energy far lower, and a repulsive centre's field adds to it. Marcus's is (released − λ)²/4λ, for the mean relaxation energy λ, where the two are within twofold. A capture is inverted if it releases more than the final charge's relaxation energy. Light's energies are vertical ones, between the level and that band's edge. They're given where they lie in the gap and both charges keep the carrier on the defect, and don't show that it glows. A width is at half height, for a Gaussian. It takes one vibration along the line for all those in the cell, and so is narrower than they would give wherever soft and stiff ones both take part. A cross-section is for direct capture by many phonons alone, into one final structure, and is the coefficient over √(3kT/m), with the density-of-states mass. It leaves out capture through excited or hydrogen-like states, other vibrations, Auger capture and light, so a real one can be far larger. The carrier is taken to be in its band, though many oxides trap holes by themselves. A host's atom between the sites, with an empty site beside it, has sometimes just swung aside by about 1 Å, with its bonds whole. A small v is a vacancy.", "notes_with_values_in_HSE06_unless_they_name_another_method": ["In this host HSE06 traps a hole with no defect, about 0.13 eV from its band's edge. So a defect binds one only by as much as its level is deeper than that.", "Some of these results are doubtful; see the notes after them."], "band_gap_eV": {"HSE06": 5.66, "DD-r²SCAN": 6.82, "HISS": 6.42, "r²SCAN": 4.67}, "level_above_valence_band_eV": {"HSE06": 5.3, "DD-r²SCAN": 6.08, "HISS": 5.97, "r²SCAN": 4.57}, "distance_between_the_minima_u½Å": {"HSE06": 2.29, "DD-r²SCAN": 2.15, "HISS": 2.19, "r²SCAN": 2.27}, "longest_move_of_an_atom_Å": {"HSE06": 0.17, "DD-r²SCAN": 0.19, "HISS": 0.18, "r²SCAN": 0.18}, "part_of_each_relaxation_energy_from_ions_beyond_the_cell_eV": 0.29, "states": [{"charge": -2, "net_spin_μB": 1, "structure_in_HSE06": "One Sn lies 0.60 Å from a 6-fold site of Y, with 4 O at 2.18 to 2.77 Å.", "relaxation_energy_eV": {"HSE06": 0.89, "DD-r²SCAN": 0.92, "HISS": 0.93, "r²SCAN": 0.85}, "phonon_energy_meV": {"HSE06": 31, "DD-r²SCAN": 34, "HISS": 34, "r²SCAN": 30}, "Huang_Rhys_factor": {"HSE06": 23.0, "DD-r²SCAN": 22.0, "HISS": 23.0, "r²SCAN": 22.0}}, {"charge": -3, "net_spin_μB": 0, "structure_in_HSE06": "One Sn lies 0.70 Å from a 6-fold site of Y, with 3 O at 2.21 to 2.68 Å.", "relaxation_energy_eV": {"HSE06": 0.89, "DD-r²SCAN": 0.91, "HISS": 0.92, "r²SCAN": 0.83}, "phonon_energy_meV": {"HSE06": 31, "DD-r²SCAN": 33, "HISS": 33, "r²SCAN": 30}, "Huang_Rhys_factor": {"HSE06": 23.0, "DD-r²SCAN": 22.0, "HISS": 23.0, "r²SCAN": 22.0}}], "electron_capture": {"reaction": "Sn_Y(-2) + e⁻ → Sn_Y(-3)", "centre": "repulsive", "energy_released_eV": {"HSE06": 0.36, "DD-r²SCAN": 0.74, "HISS": 0.45, "r²SCAN": 0.1}, "barrier_on_the_curves_eV": {"HSE06": 0.08, "DD-r²SCAN": 0.01, "HISS": 0.06}, "Marcus's_barrier_eV": {"HSE06": 0.08, "DD-r²SCAN": 0.01, "HISS": 0.06, "r²SCAN": 0.16}, "absorbed_light_that_frees_the_carrier_eV": {"HSE06": 1.25, "DD-r²SCAN": 1.65, "HISS": 1.38, "r²SCAN": 0.95}, "doubts_on_the_cross_section": "With the coupling at Sn_Y(-2) instead, HSE06 gives 3.4e-21 cm².", "direct_multiphonon_cross_section_at_300_K_cm²": {"HSE06": 2.2e-22, "DD-r²SCAN": 3.2e-21, "HISS": 3.9e-22, "r²SCAN": 7e-24}, "its_range_among_the_hybrids_in_decades": 1.2, "in_HSE06": {"coupling_eV_per_u½Å": 0.001, "coupling_taken_at": "Sn_Y(-3)", "Sommerfeld_factor_at_300_K": 0.00042, "coefficient_at_300_K_cm³_per_s": 3.6e-15, "cross_section_cm²": {"150 K": 8.3e-24, "450 K": 1.1e-21}, "its_activation_energy_near_300_K_eV": 0.11}}, "hole_capture": {"reaction": "Sn_Y(-3) + h⁺ → Sn_Y(-2)", "centre": "attractive", "energy_released_eV": {"HSE06": 5.3, "DD-r²SCAN": 6.08, "HISS": 5.97, "r²SCAN": 4.57}, "barrier_on_the_curves_eV": {"HSE06": "over 2.5", "DD-r²SCAN": "over 2.5", "HISS": "over 2.5", "r²SCAN": "over 2.5"}, "Marcus's_barrier_eV": {"HSE06": "over 2.5", "DD-r²SCAN": "over 2.5", "HISS": "over 2.5", "r²SCAN": "over 2.5"}, "emitted_light_eV": {"HSE06": 4.41, "DD-r²SCAN": 5.16, "HISS": 5.04, "r²SCAN": 3.72}, "its_width_at_0_K_eV": {"HSE06": 0.47, "DD-r²SCAN": 0.48, "HISS": 0.49, "r²SCAN": 0.46}, "doubts_on_the_cross_section": "In HSE06 the capture releases over three times its relaxation energy, where one vibration gives far too little, and other routes usually take over. An attractive centre often captures much faster through its hydrogen-like states.", "direct_multiphonon_cross_section_at_300_K_cm²": {"HSE06": "under 1e-24", "DD-r²SCAN": "under 1e-24", "HISS": "under 1e-24", "r²SCAN": "under 1e-24"}, "in_HSE06": {"coupling_eV_per_u½Å": 0.0066, "coupling_taken_at": "Sn_Y(-2)", "Sommerfeld_factor_at_300_K": 60.0}}, "agreement_between_methods": {"the_level_lies": {"in the gap's upper half": "HSE06, DD-r²SCAN, HISS and r²SCAN"}, "the_lower_barrier_on_the_curves_is": {"the electron's": "HSE06, DD-r²SCAN, HISS and r²SCAN"}, "the_electron's_capture_is": {"not inverted": "HSE06, DD-r²SCAN, HISS and r²SCAN"}, "the_hole's_capture_is": {"inverted": "HSE06, DD-r²SCAN, HISS and r²SCAN"}, "range_of_λ_among_the_hybrids_as_percent_of_its_mean": 5}, "atoms_in_HSE06": {"orbital_that_takes_the_carrier": "By Löwdin's projections at x = 0.5 and one k-point, which can make like atoms differ, it has 52% on Sn1 (mostly p), 10% on Y2 (mostly d), 9% on Y3 (mostly d) and 8% on Y1 (mostly d), and 1% on the half of the atoms that is furthest from the defect.", "bonds_and_near_distances_that_change_most_Å_from_-2_to_-3": ["Y3–O10 2.349 → 2.441", "Y1–O12 2.295 → 2.374", "Y2–O9 2.329 → 2.381", "Y2–O7 2.307 → 2.355", "Y2–O11 2.298 → 2.345", "Y1–O8 2.375 → 2.414"], "columns": "atom | place at x = 0, in Å from the defect's middle | move to x = 1, in Å | moments at x = 0 and 1, in μB | Bader charges likewise", "nearest_atoms": ["Sn1 | 0.00 0.00 0.00 | 0.06 -0.06 -0.06 | 0.43 0.00 | 0.82 0.27", "O1 | 1.30 -0.72 1.59 | -0.01 -0.01 0.05 | 0.03 0.00 | -1.46 -1.46", "O2 | 1.29 1.52 -0.95 | 0.00 0.04 -0.03 | 0.03 0.00 | -1.46 -1.46", "O3 | -1.58 -1.26 -1.74 | -0.03 -0.02 -0.04 | 0.01 0.00 | -1.46 -1.46", "O4 | -1.77 -1.35 1.65 | -0.06 -0.08 0.08 | 0.02 0.00 | -1.48 -1.48", "O5 | -1.81 2.03 -1.18 | -0.08 0.12 -0.08 | 0.03 0.00 | -1.47 -1.48", "O6 | -1.44 1.90 2.14 | -0.09 0.08 0.12 | 0.03 0.00 | -1.46 -1.46", "Y1 | 2.56 -2.29 0.59 | -0.06 0.04 -0.04 | 0.09 0.00 | 2.21 2.17", "Y2 | 2.56 0.32 -2.37 | -0.05 -0.05 0.05 | 0.08 0.00 | 2.21 2.16", "Y3 | -0.05 -2.63 -2.36 | 0.05 0.04 0.05 | 0.10 0.00 | 2.20 2.16", "O7 | 1.54 1.82 -3.79 | -0.01 -0.01 -0.01 | 0.00 0.00 | -1.50 -1.50", "O8 | 4.11 -1.02 1.87 | 0.00 0.01 0.00 | 0.00 0.00 | -1.49 -1.49", "O9 | 4.10 1.73 -1.34 | 0.00 0.00 0.01 | 0.00 0.00 | -1.49 -1.50", "O10 | -1.68 -3.51 -3.80 | -0.01 -0.01 -0.01 | 0.00 0.00 | -1.49 -1.49", "O11 | 3.97 -0.70 -3.88 | 0.00 -0.02 0.00 | 0.00 0.00 | -1.49 -1.50", "O12 | 3.96 -3.91 1.43 | -0.01 0.00 0.01 | 0.00 0.00 | -1.49 -1.50"]}, "curves_in_HSE06": {"columns": "x | Q in u½Å | the cell's energy in eV above its own minimum, of Sn_Y(-2) | of Sn_Y(-3). Brackets mark a point that the curve leaves out, as one charge's electrons are changing their state there or before it, and a dash one that wasn't obtained.", "points": ["-2.18 | -4.98 | (2.063) | –", "-1.51 | -3.46 | 1.382 | –", "-0.99 | -2.27 | 0.601 | (2.003)", "-0.48 | -1.11 | 0.142 | 1.265", "0.00 | 0.00 | 0.000 | 0.593", "0.25 | 0.57 | 0.038 | 0.337", "0.50 | 1.14 | 0.150 | 0.151", "0.75 | 1.71 | 0.335 | 0.038", "1.00 | 2.29 | 0.593 | 0.000", "1.48 | 3.39 | 1.290 | 0.142", "1.99 | 4.54 | 2.298 | 0.603", "2.50 | 5.71 | 3.607 | 1.404", "3.03 | 6.93 | 5.280 | 2.605"]}, "host_crystal": {"primitive_cell_Å": ["5.3045 5.3045 5.3045", "5.3045 -5.3045 -5.3045", "-5.3045 5.3045 -5.3045"], "supercell_matrix": [[-1, 1, 0], [0, -1, 1], [1, 2, 1]], "nearest_image_Å": 15, "means_over_directions_in_r²SCAN": {"optical_permittivity": 3.75, "static_permittivity": 12.8, "mean_longitudinal_optical_phonon_meV": 74}, "masses_of_one_band_and_valley_in_HSE06": {"electron": {"density_of_states": 0.52, "harmonic_mean": 0.52}, "hole": {"density_of_states": 2.9, "harmonic_mean": 2.5}}}, "notes_on_the_results": {"notes_with_values_in_HSE06_unless_they_name_another_method": ["Sn_Y(-2) is never the lowest charge (a negative U), by at least 0.04 eV: -1 and -3 are equal at 5.34 eV from the valence band's edge, though their lowest states and its own aren't all on one kind of site."]}, "run_times": ["HSE06 relaxation and search for lower electronic states in our DFT code, 3 runs (160 atoms): 30 to 33 s each on one H100.", "HSE06 in our DFT code: both charges' relaxations, the points of both curves, and the searches for lower electronic states (160 atoms): 229 s on one H100.", "HSE06 relaxation of the perfect supercell, and band edges in the primitive cell, in our DFT code (160 atoms): 20 s on one H200.", "HSE06 electron–phonon couplings with the band edges in our DFT code (160 atoms): 302 s on one H100.", "DD-r²SCAN in our DFT code: both charges' relaxations, the points of both curves, and the searches for lower electronic states (160 atoms): 333 s on one H100.", "DD-r²SCAN relaxation of the perfect supercell, and band edges in the primitive cell, in our DFT code (160 atoms): 20 s on one H200.", "HISS in our DFT code: both charges' relaxations, the points of both curves, and the searches for lower electronic states (160 atoms): 274 s on one H100.", "HISS relaxation of the perfect supercell, and band edges in the primitive cell, in our DFT code (160 atoms): 37 s on one H200.", "r²SCAN in our DFT code: both charges' relaxations, the points of both curves, and the searches for lower electronic states (160 atoms): 1,490 s on 32 vCPUs (AMD EPYC 9755).", "r²SCAN relaxation of the perfect supercell, and band edges in the primitive cell, in our DFT code (160 atoms): 18 s on 32 vCPUs (AMD EPYC)."]}